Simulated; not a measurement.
{"formula": "Rb3Hg2ZnF9", "space_group": "P-3m1", "property": "spin–orbit splittings at the band edges", "method": {"name": "r²SCAN with spin–orbit coupling", "program": "dft", "known_error": "In our tests on 11 semiconductors with no atom heavier than tellurium, r²SCAN's split-off energies were typically 5% under the measured ones (in Carrier and Wei, arXiv:cond-mat/0403409), while its gaps are usually too narrow, and its spin splittings have had only one test against measurement (Sakano et al., arXiv:1205.3005)."}, "notes": ["The bands, and so the gap, were made self-consistent with spin–orbit coupling, with no atom moved.", "The crystal has an inversion, which with time reversal keeps every level twofold, so no band's spins are split.", "The remaining notes are on the crystal's structure and ground state.", "The gap of a halide in r²SCAN is typically 25 to 35% too narrow, by our tests."], "values": {"r²SCAN_gap_without_the_coupling_eV": 1.82, "r²SCAN_gap_with_the_coupling_eV": 1.74, "valence_top_at": "A", "conduction_bottom_at": "Γ", "valence_spin_splitting_meV": 0, "valence_spin_splitting_coefficient_α_eV_Å": 0, "conduction_spin_splitting_meV": 0, "conduction_spin_splitting_coefficient_α_eV_Å": 0}, "structure": {"cell": {"a": 6.191, "c": 7.609}, "sites": [["Rb", "1a", 0, 0, 0], ["Rb", "2d", "1/3", "2/3", 0.3301], ["Hg", "2d", "1/3", "2/3", 0.8154], ["Zn", "1b", 0, 0, 0.5], ["F", "3e", 0.5, 0, 0], ["F", "6i", 0.1546, 0.8454, 0.6523]], "relaxed_in": "r²SCAN", "starting_structure": "a calculated one from the Alexandria database"}, "ground_state": {"method": "r²SCAN", "program": "dft", "energy_above_hull_meV_per_atom": 5, "magnetic_order": "none"}, "notes_on_the_results": {"notes": ["Without the coupling, neither edge is a threefold level that lies clear of the other bands, so no split-off energy is given."]}, "run_times": {"this_property": ["r²SCAN+SOC single point with band energies (15 atoms, 36 k-points, with a search for the band edges over many further k-points): 19 s on 16 vCPUs (Intel Xeon)."]}}